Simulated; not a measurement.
{"formula": "Sn(SCN)F", "space_group": "Pnma", "property": "electronic permittivity and Born charges", "method": {"name": "HSE06 perturbation theory, with the ions held, on the structure from r²SCAN+rVV10", "program": "dft", "known_error": "In our tests of HSE06 on 19 crystals without moments, the electronic permittivity was typically 2% from the measured one, and at worst 35% too low."}, "notes": ["Those differ slightly, which adds to the error of any difference between the runs, and can by itself fail a check.", "The indices and the reflectance, at normal incidence, hold well below the gap and above the vibrations, and the polarisability is by Clausius and Mossotti's relation. A single permittivity is a mean over directions, and the single index and the reflectance follow from the mean electronic permittivity. The principal indices are listed lowest first, and the birefringence is their spread.", "Tensors have x along a and y in the plane of a and b, and a Born tensor is that of the atom at its site's listed position, with a row for each direction of the field.", "The structure's stability wasn't tested in HSE06.", "The values leave out spin–orbit coupling.", "The remaining notes are on the crystal's structure and ground state.", "The gap in r²SCAN+rVV10 is typically 20 to 30% too narrow, by our tests."], "caution": "Some of these results are doubtful; see the notes after them.", "structure": {"cell": {"a": 7.601, "b": 4.292, "c": 11.903}, "sites": [["Sn", "4c", 0.1329, 0.25, 0.1013], ["C", "4c", 0.4314, 0.25, 0.8929], ["N", "4c", 0.3145, 0.25, 0.9575], ["S", "4c", 0.0862, 0.25, 0.7002], ["F", "4c", 0.4215, 0.25, 0.5272]], "relaxed_in": "r²SCAN+rVV10", "starting_structure": "a calculated one from the Materials Project"}, "values": {"electronic_permittivity": 3.86, "refractive_index": 1.96, "principal_refractive_indices": [1.882, 1.93, 2.078], "birefringence": 0.196, "reflectance_below_the_gap": 0.106, "electronic_polarisability_Å3_per_formula_unit": 11.3, "electronic_permittivity_tensor": [[4.32, 0, 0], [0, 3.54, 0], [0, 0, 3.72]], "born_charges_e": [{"site": "Sn", "mean": 3.67, "tensor": [[3.69, 0, 0.62], [0, 3.66, 0], [-0.47, 0, 3.65]]}, {"site": "C", "mean": 1.05, "tensor": [[1.81, 0, -1.79], [0, -0.14, 0], [-1.73, 0, 1.48]]}, {"site": "N", "mean": -1.66, "tensor": [[-2.23, 0, 1.93], [0, -0.28, 0], [1.77, 0, -2.48]]}, {"site": "S", "mean": -1.18, "tensor": [[-1.54, 0, -0.31], [0, -0.83, 0], [-0.47, 0, -1.17]]}, {"site": "F", "mean": -1.87, "tensor": [[-1.73, 0, 1.55], [0, -2.41, 0], [0.52, 0, -1.48]]}]}, "ground_state": {"method": "r²SCAN+rVV10", "program": "dft", "energy_above_hull_meV_per_atom": 247, "magnetic_order": "none"}, "notes_on_the_results": {"notes": ["The field's k-mesh was a little too coarse. So HSE06's response is corrected by two thirds of the change that r²SCAN shows from that mesh to a converged one, since HSE06's electronic permittivity changed by about that share in our tests. Uncorrected, the mean electronic permittivity is 3.76."]}, "run_times": {"this_property": ["HSE06 single point (20 atoms, 6 k-points): 7 s on 16 vCPUs (AMD EPYC).", "HSE06 DFPT permittivity and Born charges with their ground state (20 atoms, 6 k-points): 7.5 min on 16 vCPUs (AMD EPYC).", "r²SCAN DFPT permittivity and Born charges with their ground state (20 atoms, 6 k-points): 90 s on 4 vCPUs (AMD EPYC).", "r²SCAN DFPT permittivity and Born charges with their ground state (20 atoms, 30 k-points, further k-points of its own for the field's response): 18 s on 16 vCPUs (AMD EPYC).", "Together these used 2.2 vCPU-hours."]}}